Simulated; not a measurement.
{"formula": "Ba6ZnRu2O12", "space_group": "C2/m", "property": "orbital make-up of the electronic states", "method": {"name": "r²SCAN, with Löwdin's projections of the states", "program": "our DFT code", "known_error": "In our tests on 61 crystals, our DFT code and VASP agreed within 0.05 eV on a centre and 1 point on a share nine times in ten, but another choice of orbitals often changes a share by 10 to 60% of itself, and typically moves a centre by 0.1 eV, or by 0.3 for an early metal's d and 0.7 for a metal's p."}, "notes": ["Our DFT code projects the states on free atoms' orbitals, made orthogonal by Löwdin's method, and our own script averages over energy, so counts and shares are approximate.", "A shell's centre is the mean energy of the middle 80% of its filled states, over all its element's atoms, and its marks are the means around their 10% and 90% points. Its count includes its share of the bonds, so a formally empty shell has one too.", "What a shell has below the lowest energy that is counted, as in the 2s bands of N, O and F, is left out, so its count can be short.", "In our tests against measurement (in arXiv:1505.05245 and arXiv:2007.11150), r²SCAN put the d states of Zn and Cd 1.6 to 3.2 eV too high.", "Energies are from the valence-band top, and states are counted down to −12 eV, or −17 for Ba 5p and Zn 3d. A shell may have gaps between its marks, so its centre is a mean and needn't be a level. Weight in a distant band can pull a mark far out, and the centre too.", "The shares of the highest filled and the lowest empty state are means over any states that are degenerate with them. Those within 0.3 eV can differ, since a flatter band nearby can outweigh that state.", "The rest of the states lies in shells that aren't named, such as most elements' outer s, or in no orbital, as between the atoms. Most metals' empty p shells aren't projected on, so their neighbours' counts and shares take in part of that weight.", "The empty d shell of Ba is projected on for the shares, and not for the counts.", "The d shell of Ba is wide enough to take in part of the neighbours' states, so its weight in the filled states can be too high.", "These states are calculated without spin–orbit coupling, which would split Ba 5p.", "The remaining notes are on the crystal's structure and ground state.", "r²SCAN can choose the wrong magnetic order, or give one to a crystal that really has none."], "caution": "The crystal's structure or ground state is in some doubt; see the notes after the results.", "values": {"filled_shells": {"Ba 5p": {"electrons_per_atom": 5.9, "centre_eV": -11.05, "lower_mark_eV": -11.5, "upper_mark_eV": -10.0}, "Zn 3d": {"electrons_per_atom": 9.9, "centre_eV": -4.85, "lower_mark_eV": -5.5, "upper_mark_eV": -3.1}, "Ru 4d": {"electrons_per_atom": 5.6, "centre_eV": -3.99, "lower_mark_eV": -6.0, "upper_mark_eV": -0.2}, "O 2p": {"electrons_per_atom": 5.2, "centre_eV": -2.23, "lower_mark_eV": -5.2, "upper_mark_eV": -0.6}}, "shares_within_0.3_eV_of_the_valence_band_top_percent": {"O 2p": 58, "Ru 4d": 34, "Ba 5d": 5, "the rest": 3}, "shares_within_0.3_eV_of_the_conduction_band_bottom_percent": {"Ru 4d": 60, "O 2p": 32, "Ba 5d": 5, "the rest": 3}, "shares_of_the_highest_filled_state_percent": {"O 2p": 61, "Ru 4d": 33, "Ba 5d": 3, "the rest": 3}, "shares_of_the_lowest_empty_state_percent": {"Ru 4d": 61, "O 2p": 28, "Ba 5d": 10, "the rest": 2}}, "structure": {"cell": {"a": 17.32, "b": 5.772, "c": 7.17, "beta": 113.69}, "sites": [["Ba", "4i", 0.1146, 0, 0.7084], ["Ba", "4i", 0.2102, 0, 0.2874], ["Ba", "4i", 0.4523, 0, 0.7168], ["Zn", "2a", 0, 0, 0], ["Ru", "4i", 0.3319, 0, 0.0011], ["O", "4e", 0.25, 0.25, 0], ["O", "4i", 0.0513, 0, 0.3056], ["O", "4i", 0.2804, 0, 0.6978], ["O", "4i", 0.3807, 0, 0.304], ["O", "8j", 0.0904, 0.2678, 0.9992]], "relaxed_in": "r²SCAN", "starting_structure": "a guess, made by putting other elements into another crystal's structure, and relaxing or resizing it with learned potentials"}, "ground_state": {"method": "r²SCAN", "program": "our DFT code", "energy_above_hull_meV_per_atom": 0, "magnetic_order": "antiferromagnetic"}, "notes_on_the_results": {"notes": ["The highest energy at which Ba 5p holds most of the states is −10.63 eV, and the next band begins 4.00 eV above that.", "The remaining notes are on the crystal's structure and ground state.", "Without a U, the gap in r²SCAN of a compound with moments on an open d shell can be several times too narrow.", "The ground state leaves out spin–orbit coupling, which is strong on Ru, and can change or remove the moments, and with them the order and any gap."]}, "run_times": {"this_property": ["Our DFT code, r²SCAN single point with density of states, 2 runs (21 atoms, 100 k-points, 900-point k-mesh for the density of states, spin-polarised): 4.5 to 5.2 min each on 16 vCPUs (AMD EPYC).", "Of these, the runs added for the analysis of the shells (methods run: r²SCAN) used 72 vCPU-minutes.", "Of these, the runs added for the analysis of the band edges (methods run: r²SCAN) used 83 vCPU-minutes.", "A calculation may also rest on runs that weren't added for it."]}}